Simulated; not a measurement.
{"formula": "Tl2BiP2S7", "space_group": "C2/c", "property": "relaxed structure and ground state", "method": {"name": "revPBE", "program": "dft", "in_general": "The crystal is relaxed with density functional theory in a plane-wave PAW code, using revPBE, a GGA functional, with spin. DFT starts from a learned potential's guess (PET-MAD or PET-OMat) where that lies near the starting structure, and from the starting structure too where the guess goes far. A few collinear magnetic orders are tried wherever a moment survives, and the relaxation keeps the starting symmetry unless such an order lowers it. All this is at 0 K, for perfectly ordered crystals, without zero-point energy, spin–orbit coupling, a Hubbard U or long-range dispersion forces.", "caveats": ["Spin–orbit coupling, which is left out, may narrow this gap. In our tests on 266 insulators with bismuth, pooled over methods from PBE and r²SCAN to hybrids and G₀W₀, it took 0.45 eV off the gap in the median, and up to 1.7."]}, "values": {"volume_Å3_per_atom": 31.61, "density_g_per_cm3": 3.96, "formation_energy_eV_per_atom": -0.372, "band_gap_eV": 2.23, "least_direct_gap_eV": 2.23, "magnetic_order": "none"}, "structure": {"cell": {"a": 24.291, "b": 6.993, "c": 20.379, "beta": 118.76}, "sites": [["Tl", "8f", -0.0023, 0.0882, 0.3679], ["Tl", "8f", 0.1738, 0.5185, 0.5309], ["Bi", "8f", 0.1653, 0.4149, 0.7466], ["P", "8f", 0.0493, 0.45, 0.8016], ["P", "8f", 0.1686, 0.0125, 0.1428], ["S", "8f", 0.0362, 0.4527, 0.8919], ["S", "8f", 0.095, 0.2066, 0.7946], ["S", "8f", 0.1102, 0.219, 0.5965], ["S", "8f", 0.0957, 0.3179, 0.2901], ["S", "8f", 0.1151, 0.2572, 0.1136], ["S", "8f", 0.2159, 0.0296, 0.7587], ["S", "8f", 0.2362, 0.0317, 0.1082]], "relaxed_in": "revPBE", "starting_structure": "a measured one from the Crystallography Open Database", "before_relaxation": {"space_group": "C2/c", "cell": {"a": 22.964, "b": 6.694, "c": 18.472, "beta": 121.2}, "sites": [["Tl", "8f", 0.011, 0.0234, 0.3864], ["Tl", "8f", 0.1819, 0.4988, 0.5269], ["Bi", "8f", 0.1605, 0.4558, 0.7454], ["P", "8f", 0.0488, 0.4824, 0.8112], ["P", "8f", 0.1624, 0.0021, 0.1348], ["S", "8f", 0.0242, 0.4837, 0.8996], ["S", "8f", 0.0985, 0.2295, 0.8104], ["S", "8f", 0.0986, 0.2356, 0.5827], ["S", "8f", 0.1015, 0.2754, 0.3088], ["S", "8f", 0.1048, 0.252, 0.0982], ["S", "8f", 0.2168, 0.0349, 0.7642], ["S", "8f", 0.2305, 0.0085, 0.0931]]}}, "measured": ["Measured at 175 K: a = 22.964 Å, b = 6.694 Å, c = 18.472 Å and β = 121.20° (McGuire et al., Chemistry of Materials, 2005; COD 4000519). The relaxed volume is 24.9% larger. In the measured cell, the relaxed fractional coordinates put the farthest atom 0.54 Å from its measured place. One P atom's nearest P in the measured crystal lies at 2.21 Å, and in the relaxed one those two lie 2.30 Å apart. One Bi atom's 7 nearest S in the measured crystal lie at a mean of 2.91 Å, and in the relaxed one the same atoms lie at a mean of 2.97 Å. Either the calculation or the measurement may be at fault, since published coordinates are often much less sure than the cell."], "notes_on_the_results": {"notes": ["Relaxed Tl₂BiP₂S₇: space group C2/c, 48 atoms in the primitive cell, 31.61 Å³ per atom, 3.96 g/cm³", "Neighbours: Tl1 has 8 S at 3.17 to 3.93 Å [1 more S at 4.21 Å]. Tl2 has 4 S at 3.11 to 3.52 Å [TlS₄, all to one side, with angles of 61 to 125°; 1 more S at 3.81 Å]. Bi has 7 S at 2.76 to 3.30 Å. P1 has 3 S (1 at 2.01, 1 at 2.05 and 1 at 2.07 Å) and 1 P at 2.31 Å. P2 has 4 S (2 at 2.06, 1 at 2.08 and 1 at 2.09 Å). S1 has 1 P at 2.01 Å and 2 Tl at 3.18 and 3.31 Å. S2 and S7 have 1 P at 2.07 to 2.08 Å, 1 Bi at 2.76 to 2.79 Å (P–S–Bi 92 to 94°) and 1 Tl at 3.52 to 3.62 Å. S3 and S4 have 1 P at 2.05 to 2.06 Å, 1 Bi at 2.93 to 3.01 Å and 2 Tl (1 at 3.25 to 3.33 and 1 at 3.72 to 3.79 Å). S5 has 1 P at 2.06 Å, 2 Tl at 3.11 and 3.17 Å and 1 Bi at 3.30 Å. S6 has 1 P at 2.09 Å and 2 Bi at 2.92 and 3.05 Å. The shortest Bi–P distance is 3.51 Å and Tl–P 3.93 Å.", "DFT ends in this structure both from the starting structure and from a learned potential's guess.", "Formation energy: −0.372 eV per atom, from hcp Tl (space group P6_3/mmc), rhombohedral Bi (space group R-3m), black P (space group Cmce; measured enthalpies usually start from red P or else from white P, which lies higher) and orthorhombic S₈ (space group Fddd).", "Magnetism: no moments survive from a start with parallel spins.", "Band gap (revPBE): 2.23 eV, direct, at a point near k = (0.22, 0, 0.22). The valence bands are as high at Γ, to within 0.01 eV. Spin–orbit coupling, which is left out, may narrow this gap. In our tests on 266 insulators with bismuth, pooled over methods from PBE and r²SCAN to hybrids and G₀W₀, it took 0.45 eV off the gap in the median, and up to 1.7. Here k is in the reciprocal axes of the conventional cell."]}, "run_times": {"this_calculation": ["The learned potential PET-MAD, first guess at the structure, which DFT may not use (48 atoms): 35 s on 4 vCPUs (AMD EPYC).", "revPBE single point, 2 runs (48 atoms, 10 k-points, spin-polarised): 16 to 20 s each on 16 vCPUs (AMD EPYC).", "revPBE relaxation, 5 runs (48 atoms): from 14 s (5 k-points, 7 steps) to 47 s (9 k-points, 9 steps) on 16 vCPUs, summing to 2.3 min.", "revPBE single point with band energies, 3 runs (48 atoms, 12 k-points): from 13 s (bands at 11 k-points) to 27 s (bands at 37 k-points) on 16 vCPUs (AMD EPYC), summing to 62 s.", "Together these used 65 vCPU-minutes."]}}